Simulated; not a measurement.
{"formula": "CdZn2Se3", "space_group": "Cc", "property": "Bader charges", "method": {"name": "r²SCAN+rVV10, with Bader's analysis of the density", "program": "our DFT code", "known_error": "In our tests on over 100 crystals, our DFT code's and VASP's mean charges of an element differed by 0.01 e in the median, and by about 0.3 e at most, in perchlorates, where our DFT code's match a calculation with all the electrons."}, "notes": ["A Bader charge is not an oxidation state: in a salt it's usually smaller, and in an alloy it also counts how the atoms share the space.", "Our own script averages the atoms' charges, and gives any maximum of the density on a bond between two like atoms of a non-metal or metalloid to those atoms.", "The remaining notes are on the crystal's structure and ground state.", "The gap in r²SCAN+rVV10 is typically 20 to 30% too narrow, by our tests."], "values": {"mean_charges_e": {"Cd": 0.8, "Zn": 0.83, "Se": -0.82}, "mean_basin_volumes_Å3": {"Cd": 21.5, "Zn": 14.7, "Se": 31.6}}, "structure": {"cell": {"a": 7.084, "b": 12.315, "c": 7.062, "beta": 109.13}, "sites": [["Cd", "4a", 0, 0.0867, 0], ["Zn", "4a", 0.0005, 0.417, 0.0023], ["Zn", "4a", 0.0014, 0.2545, 0.5033], ["Se", "4a", 0.1068, 0.4184, 0.3697], ["Se", "4a", 0.1348, 0.2615, 0.8716], ["Se", "4a", 0.1374, 0.0938, 0.393]], "relaxed_in": "r²SCAN+rVV10", "starting_structure": "a calculated one from the Alexandria database"}, "ground_state": {"method": "r²SCAN+rVV10", "program": "our DFT code", "energy_above_hull_meV_per_atom": 7, "magnetic_order": "none"}, "run_times": {"this_property": ["Our DFT code, r²SCAN+rVV10 single point with Bader charges (12 atoms, 135 k-points): 25 s on 16 vCPUs (AMD EPYC)."]}}